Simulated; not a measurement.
{"formula": "Cr3MnRh4", "space_group": "I4/mmm", "property": "orbital make-up of the electronic states", "method": {"name": "r²SCAN, with Löwdin's projections of the states", "program": "our DFT code", "known_error": "In our tests on 61 crystals, our DFT code and VASP agreed within 0.05 eV on a centre and 1 point on a share nine times in ten, but another choice of orbitals often changes a share by 10 to 60% of itself, and typically moves a centre by 0.1 eV, or by 0.3 for an early metal's d and 0.7 for a metal's p."}, "notes": ["Our DFT code projects the states on free atoms' orbitals, made orthogonal by Löwdin's method, and our own script averages over energy, so counts and shares are approximate.", "A shell's centre is the mean energy of the middle 80% of its filled states, over all its element's atoms, and its marks are the means around their 10% and 90% points. Its count includes its share of the bonds, so a formally empty shell has one too.", "Energies are from the Fermi level, and states are counted down to −12 eV, or −17 for Cr 3d. A shell may have gaps between its marks, so its centre is a mean and needn't be a level. Weight in a distant band can pull a mark far out, and the centre too.", "Densities of states are of both spins, and are converged to about 5%, except beside narrow peaks and in dips. Those at the Fermi level are averaged over about 0.1 eV, so beside a steep edge they take in its tail.", "The rest of the states lies in shells that aren't named, such as most elements' outer s, or in no orbital, as between the atoms. Most metals' empty p shells aren't projected on, so their neighbours' counts and shares take in part of that weight.", "The remaining notes are on the crystal's structure and ground state.", "r²SCAN can give a metal moments that are too large, or that the real one lacks, and can choose the wrong order.", "r²SCAN's large moments on Cr made several metals' volumes over 5% too large in our tests."], "structure": {"cell": {"a": 3.867, "c": 14.579}, "sites": [["Cr", "2a", 0, 0, 0], ["Cr", "4e", 0, 0, 0.252], ["Mn", "2b", 0, 0, 0.5], ["Rh", "8g", 0, 0.5, 0.1257]], "relaxed_in": "r²SCAN", "starting_structure": "a calculated one from the Alexandria database"}, "values": {"filled_shells": {"Cr 3d": {"electrons_per_atom": 4.9, "centre_eV": -2.01, "lower_mark_eV": -4.4, "upper_mark_eV": -0.5}, "Mn 3d": {"electrons_per_atom": 5.5, "centre_eV": -2.91, "lower_mark_eV": -4.6, "upper_mark_eV": -1.0}, "Rh 4d": {"electrons_per_atom": 8.3, "centre_eV": -2.8, "lower_mark_eV": -4.7, "upper_mark_eV": -0.8}}, "states_at_the_fermi_level_per_eV_per_atom": 0.99, "mean_states_per_eV_per_atom_in_ranges_from_the_fermi_level": {"−1.5 to 0 eV": 1.39, "−0.3 to 0 eV": 0.97, "0 to 0.3 eV": 0.89, "0 to 1.5 eV": 0.57}, "shares_at_the_fermi_level_percent": {"Rh 4d": 37, "Cr 3d": 35, "Mn 3d": 6, "the rest": 22}, "states_at_the_fermi_level_per_eV_per_atom_of_its_element": {"Cr 3d": 0.91, "Mn 3d": 0.5, "Rh 4d": 0.73}}, "ground_state": {"method": "r²SCAN", "program": "our DFT code", "energy_above_hull_meV_per_atom": 0, "magnetic_order": "antiferromagnetic"}, "notes_on_the_results": {"notes": ["Within 1.5 eV of the Fermi level the density of states, per eV and atom and averaged over about 0.1 eV, is highest (1.82) at −1.15 eV. Within 1.5 eV of the Fermi level it is lowest (0.075) at the upper end of that range."]}, "run_times": {"this_property": ["Our DFT code, r²SCAN single point with density of states (16 atoms, 243 k-points, 1,445-point k-mesh for the density of states, spin-polarised): 45 s on 16 vCPUs (AMD EPYC)."]}}